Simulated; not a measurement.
{"formula": "Sr3Ti2RuO9", "space_group": "P-3m1", "property": "shifts of the vibrations at Γ with pressure", "method": {"name": "harmonic modes at Γ, from force constants by displacements in r²SCAN, in cells with 2% less and more volume, with the shape and atoms relaxed, in the same magnetic order", "program": "The DFT code, with our own scripts for the modes and their slopes", "known_error": "In our only test on a metal, Sb, the slope was nearly twice the measured one, while in 14 insulators without moments, half of 62 measured slopes, all under 10 cm⁻¹ per GPa, were met within 0.4."}, "notes": ["A Grüneisen parameter is −d ln ν/d ln V, and a slope is that times the frequency over the bulk modulus, both at zero pressure and 0 K.", "In our tests, two codes' Grüneisen parameters differed by up to 0.15 for lines above 170 cm⁻¹, and mostly by up to 0.4 for those from 90 to 150, and none under 90 was compared. For a line near 90 cm⁻¹ that pressure softens fast, they were −5.9 and −4.4.", "In our tests on 20 non-magnetic metals in r²SCAN, 1.5 times the k-points along each axis changed the highest line's Grüneisen parameter by 3% or less in 18, and by 10 and 14% in the other two.", "The k-points can move a metal's low modes far: in our tests a denser mesh raised one by half in one metal, and made a large imaginary one real in another.", "The remaining notes are on the crystal's structure and ground state.", "Without a U, r²SCAN can turn an insulating oxide or halide with moments into a metal.", "r²SCAN can give a metal moments that are too large, or that the real one lacks, and can choose the wrong order."], "caution": "Some of these results are doubtful; see the notes after them.", "values": {"highest_mode_slope_cm-1_per_GPa": 7.0, "highest_mode_gruneisen_parameter": 1.66, "least_gruneisen_parameter_of_modes_from_50_cm-1": -0.5, "modes": [{"frequency_cm-1": 111, "symmetry": "A2u", "allowed_in": "infrared", "gruneisen_parameter": 3.6, "slope_cm-1_per_GPa": 2.1, "kinetic_energy_and_motion": "Sr 89%"}, {"frequency_cm-1": 115, "symmetry": "A1g", "allowed_in": "Raman", "gruneisen_parameter": 2.7, "slope_cm-1_per_GPa": 1.6, "kinetic_energy_and_motion": "Sr 96%"}, {"frequency_cm-1": 119, "symmetry": "Eg", "allowed_in": "Raman", "gruneisen_parameter": 2.4, "slope_cm-1_per_GPa": 1.5, "kinetic_energy_and_motion": "Sr 89%"}, {"frequency_cm-1": 120, "symmetry": "Eu", "allowed_in": "infrared", "gruneisen_parameter": 2.4, "slope_cm-1_per_GPa": 1.5, "kinetic_energy_and_motion": "Sr 82%"}, {"frequency_cm-1": 137, "symmetry": "Eu", "allowed_in": "infrared", "gruneisen_parameter": 2.9, "slope_cm-1_per_GPa": 2.1, "kinetic_energy_and_motion": "O 50%, Sr 40%"}, {"frequency_cm-1": 138, "symmetry": "A2g", "allowed_in": "neither Raman nor infrared", "gruneisen_parameter": -0.3, "slope_cm-1_per_GPa": -0.2, "kinetic_energy_and_motion": "O 100%"}, {"frequency_cm-1": 139, "symmetry": "A2u", "allowed_in": "infrared", "gruneisen_parameter": 3.1, "slope_cm-1_per_GPa": 2.3, "kinetic_energy_and_motion": "Sr 59%, O 22%"}, {"frequency_cm-1": 140, "symmetry": "Eu", "allowed_in": "infrared", "gruneisen_parameter": 1.7, "slope_cm-1_per_GPa": 1.2, "kinetic_energy_and_motion": "O 57%, Sr 30%"}, {"frequency_cm-1": 144, "symmetry": "Eg", "allowed_in": "Raman", "gruneisen_parameter": 1.0, "slope_cm-1_per_GPa": 0.7, "kinetic_energy_and_motion": "O 88%"}, {"frequency_cm-1": 147, "symmetry": "A1u", "allowed_in": "neither Raman nor infrared", "gruneisen_parameter": -0.5, "slope_cm-1_per_GPa": -0.4, "kinetic_energy_and_motion": "O 100%"}, {"frequency_cm-1": 269, "symmetry": "Eu", "allowed_in": "infrared", "gruneisen_parameter": 4.14, "slope_cm-1_per_GPa": 5.8, "kinetic_energy_and_motion": "Ti 70%, O 27%; stretches Ti–O"}, {"frequency_cm-1": 278, "symmetry": "A2u", "allowed_in": "infrared", "gruneisen_parameter": 3.44, "slope_cm-1_per_GPa": 5.0, "kinetic_energy_and_motion": "Ti 71%, O 21%; stretches Ti–O"}, {"frequency_cm-1": 292, "symmetry": "Eu", "allowed_in": "infrared", "gruneisen_parameter": 0.71, "slope_cm-1_per_GPa": 1.1, "kinetic_energy_and_motion": "O 99%"}, {"frequency_cm-1": 296, "symmetry": "A1u", "allowed_in": "neither Raman nor infrared", "gruneisen_parameter": 0.7, "slope_cm-1_per_GPa": 1.1, "kinetic_energy_and_motion": "O 100%"}, {"frequency_cm-1": 325, "symmetry": "A2u", "allowed_in": "infrared", "gruneisen_parameter": 1.39, "slope_cm-1_per_GPa": 2.4, "kinetic_energy_and_motion": "Ru 55%, O 44%"}, {"frequency_cm-1": 344, "symmetry": "Eu", "allowed_in": "infrared", "gruneisen_parameter": 0.97, "slope_cm-1_per_GPa": 1.7, "kinetic_energy_and_motion": "Ru 52%, O 43%"}, {"frequency_cm-1": 350, "symmetry": "A1g", "allowed_in": "Raman", "gruneisen_parameter": 1.36, "slope_cm-1_per_GPa": 2.5, "kinetic_energy_and_motion": "Ti 52%, O 46%"}, {"frequency_cm-1": 352, "symmetry": "Eg", "allowed_in": "Raman", "gruneisen_parameter": 1.71, "slope_cm-1_per_GPa": 3.1, "kinetic_energy_and_motion": "Ti 67%, O 33%"}, {"frequency_cm-1": 394, "symmetry": "Eg", "allowed_in": "Raman", "gruneisen_parameter": 1.11, "slope_cm-1_per_GPa": 2.3, "kinetic_energy_and_motion": "O 73%, Ti 26%"}, {"frequency_cm-1": 422, "symmetry": "Eu", "allowed_in": "infrared", "gruneisen_parameter": 0.72, "slope_cm-1_per_GPa": 1.6, "kinetic_energy_and_motion": "O 95%"}, {"frequency_cm-1": 452, "symmetry": "A2u", "allowed_in": "infrared", "gruneisen_parameter": 0.76, "slope_cm-1_per_GPa": 1.8, "kinetic_energy_and_motion": "O 91%"}, {"frequency_cm-1": 463, "symmetry": "A1g", "allowed_in": "Raman", "gruneisen_parameter": 0.69, "slope_cm-1_per_GPa": 1.7, "kinetic_energy_and_motion": "O 58%, Ti 40%"}, {"frequency_cm-1": 530, "symmetry": "Eu", "allowed_in": "infrared", "gruneisen_parameter": 2.49, "slope_cm-1_per_GPa": 6.9, "kinetic_energy_and_motion": "O 100%; stretches Ti–O"}, {"frequency_cm-1": 560, "symmetry": "A2u", "allowed_in": "infrared", "gruneisen_parameter": 2.26, "slope_cm-1_per_GPa": 6.6, "kinetic_energy_and_motion": "O 97%; stretches Ti–O"}, {"frequency_cm-1": 565, "symmetry": "Eg", "allowed_in": "Raman", "gruneisen_parameter": 2.96, "slope_cm-1_per_GPa": 8.8, "kinetic_energy_and_motion": "O 99%; stretches Ru–O and Ti–O"}, {"frequency_cm-1": 579, "symmetry": "Eu", "allowed_in": "infrared", "gruneisen_parameter": 2.68, "slope_cm-1_per_GPa": 8.1, "kinetic_energy_and_motion": "O 94%; stretches Ru–O and Ti–O"}, {"frequency_cm-1": 792, "symmetry": "A1g", "allowed_in": "Raman", "gruneisen_parameter": 1.79, "slope_cm-1_per_GPa": 7.4, "kinetic_energy_and_motion": "O 96%; stretches Ti–O and Ru–O"}, {"frequency_cm-1": 809, "symmetry": "A2u", "allowed_in": "infrared", "gruneisen_parameter": 1.66, "slope_cm-1_per_GPa": 7.0, "kinetic_energy_and_motion": "O 97%; stretches Ti–O"}], "bulk_modulus_GPa": 191, "percent_change_of_axes_for_1_percent_of_volume": {"a": 0.33, "c": 0.33}}, "structure": {"cell": {"a": 5.531, "c": 6.78}, "sites": [["Sr", "1a", 0, 0, 0], ["Sr", "2d", "1/3", "2/3", 0.3327], ["Ti", "2d", "1/3", "2/3", 0.8341], ["Ru", "1b", 0, 0, 0.5], ["O", "3e", 0.5, 0, 0], ["O", "6i", 0.1675, 0.8325, 0.6678]], "relaxed_in": "r²SCAN", "starting_structure": "a calculated one from the Alexandria database"}, "ground_state": {"method": "r²SCAN", "program": "dft", "energy_above_hull_meV_per_atom": 0, "magnetic_order": "ferromagnetic"}, "notes_on_the_results": {"notes": ["If it's really a metal, free electrons largely hide the infrared lines.", "Its harmonic spectrum, by frozen waves, has a mode of 57i cm⁻¹ at A, so the crystal may distort at 0 K, and all of this is for the undistorted structure. r²SCAN can invent an imaginary mode in a magnetic metal: in our test it gave a stable ferromagnet (hcp Co) a large one, in two programs.", "The remaining notes are on the crystal's structure and ground state.", "The Ru ions lie on a symmetry axis and, by a rough count from the net moment, may have their d level partly filled. Uniform strains that split it led to no clearly lower state, but no run started from a Jahn–Teller distortion that alternates from ion to ion. So r²SCAN could have missed a gap that needs such a distortion, or an order of the orbitals or charges.", "The ground state's Fermi level lies about 0.7 eV below a gap of about 0.8 eV, with 2 holes between them for every 15 atoms.", "The ground state leaves out spin–orbit coupling, which is strong on Ru, and can change or remove the moments, and with them the order and any gap."]}, "run_times": {"this_property": ["r²SCAN relaxation in a fixed cell, 5 runs (15 atoms, 486 k-points, spin-polarised): from 18 s (1 step) to 35 s (4 steps) on 16 vCPUs (AMD EPYC), summing to 2.3 min.", "r²SCAN finite-difference Γ-point phonons with their ground state, 3 runs (15 atoms, 486 k-points, spin-polarised): 5.9 to 23 min each on 16 vCPUs, summing to 43 min.", "Together these used 12 vCPU-hours."]}}